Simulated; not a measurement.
{"formula": "Na3NdTm2Te6", "space_group": "C2/m", "property": "refractive index and optical absorption", "method": {"name": "r²SCAN+rVV10 by independent particles, moved to HSE06's gap, without excitons, local fields, phonons or spin–orbit coupling", "program": "our DFT code", "known_error": "We have no test with 4f electrons held in the core, and in our tests on 54 other crystals with direct gaps over 1.2 eV, it missed the refractive index measured below the gap by 3% on average."}, "notes": ["If p, d or f levels of Te form a band edge, spin–orbit coupling mixes them, which can brighten a weak or forbidden transition, though not one that parity forbids. The 4f electrons of Nd and Tm are held in the core, so every transition from or to them is missing, and the real crystal can absorb light below these onsets.", "The onsets share the error of HSE06's gap. In our tests on six semiconductors with 4f electrons in the core, HSE06's gap was narrower than the measured one, mostly an edge of absorption, by 0.35 eV on average and by up to 0.6.", "Coordinates of k are in the reciprocal axes of the conventional cell.", "The remaining notes are on the crystal's structure and ground state.", "Nd and Tm are calculated as trivalent, with their 4f electrons held in the core, so those moments and levels are left out. Their PAW files are pslibrary's, regenerated with an added f projector that was set by agreement with VASP.", "Tm's empty 4f level may really lie below the conduction band, and narrow the gap.", "The gap in r²SCAN+rVV10 is typically 20 to 30% too narrow, by our tests.", "With spin–orbit coupling a gap in r²SCAN+rVV10 is usually too narrow, so it needn't be nearer the real one than the gap without.", "The ground state's values with spin–orbit coupling are our DFT code's without it, plus the changes that VASP finds in r²SCAN, since our DFT code can't add it with our PAW files that hold 4f electrons in the core."], "caution": "Some of these results are doubtful; see the notes after them.", "values": {"refractive_index_at_long_wavelengths": 2.62, "electronic_permittivity": 6.86, "refractive_index_at_589_nm": 2.95, "refractive_index_at_589_nm_by_polarisation": {"perpendicular to the ab plane": 2.73, "along b": 3.05, "along a": 3.06}, "birefringence_at_long_wavelengths": 0.177, "birefringence_at_589_nm": 0.322, "abbe_number": null, "onset_of_direct_absorption_at_1_per_μm_eV": 2.83, "onset_above_band_gap_eV": 1.05, "onset_of_direct_absorption_at_10_per_μm_eV": 2.93, "direct_absorption_at_589_nm_per_μm": 0, "efficiency_of_an_ideal_solar_cell_0.5_μm_thick_by_direct_absorption_percent": 4.6}, "structure": {"cell": {"a": 7.621, "b": 13.204, "c": 7.849, "beta": 108.92}, "sites": [["Na", "2a", 0, 0, 0], ["Na", "4g", 0, 0.3372, 0], ["Nd", "2d", 0, 0.5, 0.5], ["Tm", "4h", 0, 0.1673, 0.5], ["Te", "4i", 0.2341, 0, 0.7351], ["Te", "8j", 0.2509, 0.328, 0.7358]], "relaxed_in": "r²SCAN+rVV10", "starting_structure": "a calculated one from the Alexandria database"}, "ground_state": {"method": "r²SCAN+rVV10", "program": "our DFT code", "energy_above_hull_meV_per_atom": 4, "magnetic_order_without_4f_moments": "none"}, "notes_on_the_results": {"notes": ["Every transition is moved up by 0.37 eV, which makes the least direct gap 2.43 eV, as in HSE06. The band gap in HSE06 is 1.78 eV, and without phonons nothing is absorbed between the two.", "The transition across r²SCAN+rVV10's least direct gap, at a point near k = (0, 0.8, 0.01), is forbidden or nearly so: its Kane energy 2|p|²/m is under 0.01 eV. The first transition at that point whose mean Kane energy is 1 eV or more lies 0.73 eV higher.", "Direct absorption that is under 1 per μm, but can still matter in a thick piece, begins at the least direct gap of 2.43 eV.", "The polarisations' onsets lie close together: their spread, from where one reaches 1 per μm to where all do, is 0.08 eV.", "Up to 9 eV, the mean ε₂, smoothed by 0.1 eV, has peaks of 15 at 3.1 eV and 12 at 5.4 eV.", "The mean index rises by 0.4151 from 656 to 486 nm, for an Abbe number of 4.7, which doesn't count, since the crystal absorbs at or near those wavelengths.", "Sunlight (AM1.5G) offers 20.2 mA/cm² above the band gap of 1.78 eV, of which a film 500 nm thick on a mirror, with no reflection at its front, absorbs 3.5 by direct transitions. With only the radiative loss of a perfect absorber with that gap, a film's efficiency would be 4.6%. With so indirect a gap a real film also absorbs with a phonon's help, as silicon does, and could be far more efficient.", "Spin–orbit coupling, which is left out, narrows the least direct gap by an estimated 0.13 eV, and may move the onsets by as much. A solar cell's efficiency could be far from this one.", "The remaining notes are on the crystal's structure and ground state.", "The ground state's band edges weren't searched for again with spin–orbit coupling, so its gap with that may be too wide."]}, "run_times": {"this_property": ["Our DFT code, HSE06 single point with band energies (12 atoms, 36 k-points, bands at 4 k-points): 3.3 min on 16 vCPUs (Intel Xeon).", "Our DFT code, r²SCAN+rVV10 single point with independent-particle optics (12 atoms, 60 k-points, 159 bands, k·p interpolation between the k-points): 67 s on 4 vCPUs (AMD EPYC).", "Our DFT code, r²SCAN+rVV10 single point with independent-particle optics (12 atoms, 60 k-points, 1 k-point for the optics, 39 empty bands): 26 s on 4 vCPUs (AMD EPYC).", "Together these used 59 vCPU-minutes."]}}